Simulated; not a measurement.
{"formula": "Sc4NiRu2", "space_group": "R-3m", "property": "orbital make-up of the electronic states", "method": {"name": "r²SCAN, with Löwdin's projections of the states", "program": "our DFT code", "known_error": "In our tests on 61 crystals, our DFT code and VASP agreed within 0.05 eV on a centre and 1 point on a share nine times in ten, but another choice of orbitals often changes a share by 10 to 60% of itself, and typically moves a centre by 0.1 eV, or by 0.3 for an early metal's d and 0.7 for a metal's p."}, "notes": ["Our DFT code projects the states on free atoms' orbitals, made orthogonal by Löwdin's method, and our own script averages over energy, so counts and shares are approximate.", "A shell's centre is the mean energy of the middle 80% of its filled states, over all its element's atoms, and its marks are the means around their 10% and 90% points. Its count includes its share of the bonds, so a formally empty shell has one too.", "Energies are from the Fermi level, and states are counted down to −12 eV, or −17 for Sc 3d. A shell may have gaps between its marks, so its centre is a mean and needn't be a level. Weight in a distant band can pull a mark far out, and the centre too.", "Densities of states are of both spins, and are converged to about 5%, except beside narrow peaks and in dips. Those at the Fermi level are averaged over about 0.1 eV, so beside a steep edge they take in its tail.", "The rest of the states lies in shells that aren't named, such as most elements' outer s, or in no orbital, as between the atoms. Most metals' empty p shells aren't projected on, so their neighbours' counts and shares take in part of that weight.", "The d shell of Sc is wide enough to take in part of the neighbours' states, so its weight in the filled states and at the Fermi level can be too high."], "values": {"filled_shells": {"Sc 3d": {"electrons_per_atom": 1.8, "centre_eV": -1.8, "lower_mark_eV": -3.1, "upper_mark_eV": -0.4}, "Ni 3d": {"electrons_per_atom": 8.9, "centre_eV": -1.73, "lower_mark_eV": -2.8, "upper_mark_eV": -0.8}, "Ru 4d": {"electrons_per_atom": 7.7, "centre_eV": -1.89, "lower_mark_eV": -2.9, "upper_mark_eV": -1.0}}, "states_at_the_fermi_level_per_eV_per_atom": 0.42, "mean_states_per_eV_per_atom_in_ranges_from_the_fermi_level": {"−1.5 to 0 eV": 1.17, "−0.3 to 0 eV": 0.5, "0 to 0.3 eV": 0.53, "0 to 1.5 eV": 0.62}, "shares_at_the_fermi_level_percent": {"Sc 3d": 65, "Ru 4d": 9, "Ni 3d": 7, "the rest": 19}, "states_at_the_fermi_level_per_eV_per_atom_of_its_element": {"Sc 3d": 0.48, "Ni 3d": 0.21, "Ru 4d": 0.13}}, "structure": {"cell": {"a": 4.477, "c": 21.89}, "sites": [["Sc", "6c", 0, 0, 0.1267], ["Sc", "6c", 0, 0, 0.3774], ["Ni", "3a", 0, 0, 0], ["Ru", "6c", 0, 0, 0.2535]], "relaxed_in": "r²SCAN", "starting_structure": "a calculated one from the Alexandria database"}, "ground_state": {"method": "r²SCAN", "program": "our DFT code", "energy_above_hull_meV_per_atom": 107, "magnetic_order": "none"}, "notes_on_the_results": {"notes": ["Within 1.5 eV of the Fermi level the density of states, per eV and atom and averaged over about 0.1 eV, is highest (2.36) at −1.20 eV. Within 1.5 eV of the Fermi level it is lowest (0.41) at −0.05 eV."]}, "run_times": {"this_property": ["Our DFT code, r²SCAN single point with density of states (7 atoms, 9×9×9 k-mesh, 17×17×17 k-mesh for the density of states): 31 s on 16 vCPUs (Intel Xeon)."]}}